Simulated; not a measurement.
{"formula": "ThOTe", "space_group": "P4/nmm", "property": "relaxed structure and ground state", "method": {"name": "vdW-DF3-opt2", "program": "VASP 6.6.1", "in_general": "The crystal is relaxed with density functional theory in VASP, a plane-wave PAW code, using vdW-DF3-opt2, a nonlocal van der Waals functional, with spin. DFT starts from a learned potential's guess (PET-MAD or PET-OMat) where that lies near the starting structure, and from the starting structure too where the guess goes far. A few collinear magnetic orders are tried wherever a moment survives, and the relaxation keeps the starting symmetry unless such an order lowers it. All this is at 0 K, for perfectly ordered crystals, without zero-point energy, spin–orbit coupling or a Hubbard U. VASP gives the energies, forces and stresses, and our own optimiser moves the atoms and the cell, with the stress corrected for the finite cutoff.", "as_run": ["These runs have the PAW file Te_sv_GW, which has Te's 4s, 4p and 4d shells in the valence, though most of our runs in VASP freeze those."], "caveats": ["Spin–orbit coupling, which is left out, may narrow or close this gap. In our tests on 257 tellurides, pooled over methods from PBE and r²SCAN to hybrids and G₀W₀, it took 0.2 eV off the gap in the median, and up to 0.6."]}, "notes": ["Thorium has no stable isotope, so this crystal is radioactive."], "structure": {"origin_choice": 2, "cell": {"a": 4.131, "c": 7.578}, "sites": [["Th", "2c", 0.25, 0.25, 0.1687], ["O", "2a", 0.75, 0.25, 0], ["Te", "2c", 0.25, 0.25, 0.6354]], "relaxed_in": "vdW-DF3-opt2", "starting_structure": "a measured one from the Crystallography Open Database", "before_relaxation": {"space_group": "P4/nmm", "origin_choice": 2, "cell": {"a": 4.128, "c": 7.558}, "sites": [["Th", "2c", 0.25, 0.25, 0.1708], ["O", "2a", 0.75, 0.25, 0], ["Te", "2c", 0.25, 0.25, 0.6348]]}}, "values": {"volume_Å3_per_atom": 21.55, "density_g_per_cm3": 9.65, "formation_energy_eV_per_atom": -2.766, "band_gap_eV": 0.24, "least_direct_gap_eV": 0.24, "magnetic_order": "none"}, "measured": ["Measured at an unlisted temperature: a = 4.128 Å and c = 7.558 Å (Beck and Dausch, Zeitschrift für anorganische und allgemeine Chemie 571, 162, 1989; COD 1539644). The relaxed volume is 0.4% larger. In the measured cell, the relaxed fractional coordinates put every atom within 0.02 Å of its measured place."], "notes_on_the_results": {"notes": ["Relaxed ThOTe: space group P4/nmm, 6 atoms in the primitive cell, 21.55 Å³ per atom, 9.65 g/cm³", "Neighbours: Th has 4 O at 2.43 Å and 5 Te (4 at 3.28 and 1 at 3.54 Å) [1 more Te at 4.04 Å]. O has 4 Th at 2.43 Å. Te has 5 Th (4 at 3.28 and 1 at 3.54 Å). The shortest Th–Th distance is 3.88 Å.", "DFT ends in this structure both from the starting structure and from a learned potential's guess.", "Formation energy: −2.766 eV per atom, from fcc Th (space group Fm-3m), O₂ molecules and trigonal Te (space group P3_121).", "Magnetism: no moments survive from a start with parallel spins.", "Band gap (vdW-DF3-opt2): 0.24 eV, direct, at Γ. Spin–orbit coupling, which is left out, may narrow or close this gap. In our tests on 257 tellurides, pooled over methods from PBE and r²SCAN to hybrids and G₀W₀, it took 0.2 eV off the gap in the median, and up to 0.6.", "These runs have the PAW file Te_sv_GW, which has Te's 4s, 4p and 4d shells in the valence, though most of our runs in VASP freeze those."]}, "run_times": {"this_calculation": ["VASP, vdW-DF3-opt2 single point, 5 runs (6 atoms): from 54 s to 2.4 min (both of those: 75 k-points, spin-polarised, light settings) on 16 vCPUs (AMD EPYC), summing to 8.9 min.", "The learned potential PET-OMat, finite-difference Hessian to precondition DFT's relaxation, 3 runs (6 atoms): 7 to 17 s each on 4 vCPUs (Intel Xeon), summing to 32 s.", "VASP, vdW-DF3-opt2 relaxation, 3 runs (6 atoms): from 1.9 min (75 k-points, 3 steps) to 7.9 min (64 k-points, 10 steps) on 16 vCPUs (AMD EPYC), summing to 13 min.", "VASP, vdW-DF3-opt2 single point with band energies (6 atoms, 150 k-points, bands at 111 k-points): 2.9 min on 16 vCPUs (Intel Xeon).", "Together these used 6.6 vCPU-hours."]}}